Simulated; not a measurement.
{"formula": "K6H2I3Cl", "space_group": "C2/m", "property": "electric field gradients and quadrupole couplings", "method": {"name": "r²SCAN+rVV10", "program": "dft", "known_error": "In our tests on 74 crystals, 83 quadrupole couplings of various elements lay typically 10% from the measured ones, and within 25% four times in five, though small ones can be far off."}, "notes": ["The gradients are for atoms at rest. Vzz is the tensor's principal value of largest size. A coupling is the size of eQVzz/h, for the isotope's tabulated quadrupole moment Q (Stone, IAEA, INDC(NDS)-0833, 2021). A site's number counts its element's sites in the structure's order.", "Spin–orbit coupling is left out, which can move the gradients at and beside I. In our tests it moved some heavy elements' by next to nothing, and Bi's in Bi₂Se₃ by over half.", "Our tests had no ²H.", "The remaining notes are on the crystal's structure and ground state.", "The gap in r²SCAN+rVV10 is typically 20 to 30% too narrow, by our tests."], "values": {"sites": {"K1": {"Vzz_1e21_V_per_m2": -0.38, "asymmetry": 0.66, "isotope": "39K", "quadrupole_coupling_size_MHz": 0.554, "highest_NQR_line_MHz": 0.296}, "K2": {"Vzz_1e21_V_per_m2": -0.4, "asymmetry": 0.57, "isotope": "39K", "quadrupole_coupling_size_MHz": 0.582, "highest_NQR_line_MHz": 0.307}, "H": {"Vzz_1e21_V_per_m2": -0.022, "asymmetry": 0.2, "isotope": "2H", "quadrupole_coupling_size_MHz": 0.0015, "highest_NQR_line_MHz": 0.0012}, "I1": {"Vzz_1e21_V_per_m2": 8.16, "asymmetry": 0.41, "isotope": "127I", "quadrupole_coupling_size_MHz": 136, "highest_NQR_line_MHz": 39.5}, "I2": {"Vzz_1e21_V_per_m2": 8.05, "asymmetry": 0.22, "isotope": "127I", "quadrupole_coupling_size_MHz": 134, "highest_NQR_line_MHz": 39.8}, "Cl": {"Vzz_1e21_V_per_m2": -1.8, "asymmetry": 0.01, "Vzz_axis": "at 59° to its shortest bond (to K)", "isotope": "35Cl", "quadrupole_coupling_size_MHz": 3.56, "highest_NQR_line_MHz": 1.78}}}, "structure": {"cell": {"a": 7.913, "b": 13.682, "c": 8.006, "beta": 109.29}, "sites": [["K", "4i", 0.2236, 0, 0.2051], ["K", "8j", 0.2414, 0.3276, 0.2096], ["H", "4g", 0, 0.1669, 0], ["I", "2c", 0, 0, 0.5], ["I", "4h", 0, 0.3375, 0.5], ["Cl", "2b", 0, 0.5, 0]], "relaxed_in": "r²SCAN+rVV10", "starting_structure": "a calculated one from the Alexandria database"}, "ground_state": {"method": "r²SCAN+rVV10", "program": "dft", "energy_above_hull_meV_per_atom": 48, "magnetic_order": "none"}, "notes_on_the_results": {"notes": ["By Löwdin's projections, Cl's p orbital along the axis of Vzz holds 1.95 electrons, and the two across it 1.93 each on average. These counts move charge from anions to cations, so they compare only between sites with like neighbours, and to about 0.03 electron. In our tests an imbalance of under 0.2 electron followed the gradient poorly."]}, "run_times": {"this_property": ["r²SCAN+rVV10 single point with electric field gradients (12 atoms, 96 k-points): 15 s on 16 vCPUs (Intel Xeon).", "r²SCAN+rVV10 single point (12 atoms, 96 k-points): 7 s on 16 vCPUs (AMD EPYC).", "Together these used 5.9 vCPU-minutes."]}}